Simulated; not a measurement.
{"formula": "Cu2NiS3", "space_group": "Cc", "property": "plasma frequency and Fermi velocity", "method": {"name": "r²SCAN", "program": "The DFT code and BoltzTraP2 26.3.1", "known_error": "In our tests on 28 metals, its plasma frequencies missed the measured ones by 13% in the median and were mostly too high, most of all in the magnets Fe and FeSn, at 1.7 and 2.6 times the measured."}, "notes": ["BoltzTraP2 interpolated the bands from 6212 irreducible k-points. The sums over the Fermi surface are at 300 K, without spin–orbit coupling, averaged over magnetic domains. The plasma frequency is Drude's, unscreened. All electrons are taken to have one mean free path λ, which isn't calculated. Correlations that make electrons heavier are left out.", "These are the figures of the magnetic order that is given, and can change much with that order.", "The remaining notes are on the crystal's structure and ground state.", "Without a U, r²SCAN can turn an insulating sulfide or selenide with moments into a metal, as r²SCAN did GaV₄S₈ in our tests, though most such metals had no gap in HSE06 either.", "r²SCAN can give a metal moments that are too large, or that the real one lacks, and can choose the wrong order."], "caution": "The crystal's structure or ground state is in some doubt; see the notes after the results.", "structure": {"cell": {"a": 6.277, "b": 10.928, "c": 6.276, "beta": 109.17}, "sites": [["Cu", "4a", 0, 0.0838, 0], ["Cu", "4a", 0.0014, 0.2503, 0.501], ["Ni", "4a", -0.0001, 0.4163, 0.004], ["S", "4a", 0.1203, 0.4219, 0.3719], ["S", "4a", 0.1226, 0.2548, 0.88], ["S", "4a", 0.1331, 0.0838, 0.3788]], "relaxed_in": "r²SCAN", "starting_structure": "a calculated one from the Alexandria database"}, "values": {"plasma_frequency_eV": 2.34, "rms_fermi_velocity_1e5_m_per_s": 2.36, "resistivity_times_mean_free_path_1e-16_ohm_m2": 22.9, "lowest_plasma_frequency_eV": 2.28, "highest_plasma_frequency_eV": 2.41, "resistivity_times_mean_free_path_along_best_axis_1e-16_ohm_m2": 21.4, "resistivity_times_mean_free_path_along_worst_axis_1e-16_ohm_m2": 23.8}, "ground_state": {"method": "r²SCAN", "program": "dft", "energy_above_hull_meV_per_atom": 22, "magnetic_order": "antiferromagnetic"}, "notes_on_the_results": {"notes": ["The plasma frequency is 2.41 eV at 9° from a, 2.33 at 9° from the normal to the ab plane and 2.28 along b, with a root mean square of 2.34. On their own k-mesh, these sums have 0.64 states per eV and atom at the Fermi level.", "The resistivity times λ is 21.4 × 10⁻¹⁶ Ω m² at 6° from a, 23.7 at 6° from the normal to the ab plane and 23.8 along b, with a harmonic mean of 22.9.", "The remaining notes are on the crystal's structure and ground state.", "In its magnetic order, a distortion shifts atoms by up to 0.01 Å, which is averaged out in the structure that is given."]}, "run_times": {"this_property": ["r²SCAN single point with band energies, 48 runs (24 atoms, 256 k-points, spin-polarised): from 4.1 min (bands at 259 k-points) to 9.8 min (bands at 160 k-points) on 16 vCPUs (AMD EPYC), summing to 4.4 h.", "BoltzTraP2, band interpolation and Boltzmann transport, 4 runs (24 atoms, 28 bands): from 5 s (106 irreducible k-points) to 30 s (2,246 irreducible k-points) on 4 vCPUs (AMD EPYC), summing to 47 s.", "BoltzTraP2, band interpolation and Boltzmann transport (24 atoms, 28 bands, 6,212 irreducible k-points): 81 s on 32 vCPUs (Intel Xeon).", "Together these used 71 vCPU-hours."]}}